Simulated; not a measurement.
{"material": "Fm-3m TaC(100) on P-6m2 NbN(10-10)", "family": "joints between two conductors", "design": {"substrate": "NbN P-6m2", "film": "TaC", "fit": 1}, "method": "One abrupt interface between two stoichiometric slabs in vacuum, at 0 K, with the film strained to the substrate. Each crystal was relaxed beforehand in r²SCAN+rVV10 in VASP. The learned potential PET-MAD ranked its faces and endings, and with D3 chose the arrangement, and but for a ferromagnet set the film's thinning and inner displacements and each slab's far face, which DFT holds as they are. r²SCAN+rVV10 in our DFT code (PAW, 480 eV, dipole correction) relaxed up to 6 Å on each side of the interface, and the same atoms of each slab alone, for up to three pairs of endings. The values are those of the pair with the highest work of separation less what its two cuts cost in the potential.", "check_against_measurements": {"summary": "The works were compared with published values for 30 pairs. The 6 pairs of solid elements, whose values rest on estimated surface energies, were 0.27 J/m² off (root mean square), but the 24 of a metal on a carbide, nitride or boride, mostly measured as liquid drops and then raised by 28% (the median by which the solid metals' calculated surface energies exceed their liquids' measured surface tensions), were 1.3 J/m² too high on average, and their differences hardly beat predicting none (1.15 against 1.26 J/m²). The work functions of 41 faces, nearly all of elements, were 0.31 eV off, and 0.11 eV too low on average. Works between other compounds, and the distance, are unchecked. About a fifth of the library was added after this comparison: most of its magnets, ordered alloys and semimetals, every crystal of over 24 atoms, and those with Pr, Nd or a noble gas.", "properties": {"work of separation": {"bar": "missed, with an error in a change of 1.18 J/m², against a bar of 0.45 and 1.44 for predicting no change", "least_change_taken_as_resolved": "1.45 J/m²"}, "contact potential": {"bar": "missed, with an error in a change of 0.41 eV, against a bar of 0.30 and 0.82 for predicting no change", "least_change_taken_as_resolved": "0.45 eV"}}}, "warnings": ["Nothing tests whether the two crystals would react, or whether this interface could be grown. Other faces, endings or oxygen contents can give very different values."], "substrate": {"formula": "NbN", "space_group": "P-6m2", "lattice_lengths_A": [2.948, 2.948, 2.873], "face": "(10-10)", "cells_in_the_ending": 1, "outer_planes_before_relaxing": "N, Nb at 0.9 Å, N at 2.6 Å", "bare_work_function_eV": 5.58}, "film": {"formula": "TaC", "space_group": "Fm-3m", "lattice_lengths_A": [4.455, 4.455, 4.455], "face": "(100)", "cells_in_the_ending": 1, "outer_planes_before_relaxing": "TaC, TaC at 2.2 Å", "bare_work_function_eV": 3.79}, "fit": "4 cells of TaC(100) on 5 of NbN(10-10), with [01-1] along [1-21-6], in 42.3 Å² and 98 atoms; the film is strained by +4.6% and +1.9% in the plane and −0.8% along its normal", "values": {"work_of_separation_J_per_m2": 1.6, "shortest_distance_across_A": 2.24, "contact_potential_eV": -1.79}, "standard_errors": {}, "definitions": {"work_of_separation_J_per_m2": "The energy to part the interface into two relaxed slabs, with the film still strained.", "shortest_distance_across_A": "The shortest distance between an atom of the substrate and one of the film.", "contact_potential_eV": "The film's work function less the substrate's, on the bare faces that join."}, "search": ["the learned potential PET-MAD, with D3's dispersion, relaxed 32 placings, and has a work of separation of 1.56 J/m² for this one", "NbN ends, before relaxing and in one cell of its face, in N, Nb at 0.9 Å, N at 2.6 Å", "TaC ends, before relaxing and in one cell of its face, in TaC, TaC at 2.2 Å"], "other_endings": [], "bonding": "shortest distance across 2.24 Å (Ta–N, the film's atom first); contacts within 1.17 times their covalent radii and 0.7 Å of both atoms' shortest: Ta–N 7.1 per nm² at 2.24–2.80 Å, Ta–Nb 4.7 per nm² at 3.26–3.27 Å", "structure": {"cell_A": [[-5.746, 2.948, 0.0], [-2.873, -5.896, 0.0], [0.0, 0.0, 38.4]], "symbols": "Nb N Nb N Nb N Nb N Nb N Nb N Nb N Nb N Nb N Nb N Nb N Nb N Nb N Nb N Nb N Nb N Nb N Nb N Nb N Nb N Nb N Nb N Nb N Nb N Nb N Ta C Ta C Ta C Ta C Ta C Ta C Ta C Ta C Ta C Ta C Ta C Ta C Ta C Ta C Ta C Ta C Ta C Ta C Ta C Ta C Ta C Ta C Ta C Ta C", "substrate_atoms": 50, "positions_from_the_learned_potential_A": [[-5.75, -0.0, 7.11], [-4.31, -1.48, 7.95], [-5.75, -1.48, 9.64], [-4.31, -2.95, 10.5], [-5.75, -0.0, 12.2], [-4.31, -1.47, 13.05], [-5.75, -1.47, 14.76], [-4.31, -2.95, 15.58], [-5.75, -2.98, 17.3], [-4.43, -1.53, 17.99], [-5.75, 2.95, 7.11], [-4.31, 1.47, 7.95], [-5.75, 1.47, 9.64], [-4.31, -0.0, 10.5], [-5.75, 2.95, 12.2], [-4.31, 1.47, 13.05], [-5.74, 1.47, 14.77], [-4.32, -0.01, 15.62], [-5.76, -0.0, 17.38], [-4.28, 1.38, 18.07], [-2.87, -0.0, 7.11], [-1.44, -1.48, 7.95], [-2.87, -1.48, 9.64], [-1.44, -2.95, 10.5], [-2.87, -0.0, 12.2], [-1.44, -1.47, 13.05], [-2.87, -1.47, 14.76], [-7.17, 0.01, 15.62], [-2.86, -2.91, 17.29], [-1.46, -1.38, 18.07], [-5.75, -2.95, 7.11], [-4.31, -4.43, 7.95], [-2.87, 1.47, 9.64], [-1.44, -0.0, 10.5], [-5.75, -2.95, 12.2], [-4.31, -4.42, 13.05], [-2.87, 1.47, 14.76], [-1.43, 0.0, 15.62], [-2.87, 0.0, 17.34], [-4.18, -4.37, 17.98], [-2.87, -2.95, 7.11], [-7.18, -1.48, 7.95], [-2.87, -4.42, 9.64], [-7.18, -2.95, 10.5], [-2.87, -2.95, 12.2], [-7.18, -1.47, 13.05], [-2.86, -4.42, 14.76], [-7.19, -2.96, 15.62], [-8.6, -2.94, 17.37], [-7.19, -1.47, 18.09], [-5.0, -4.45, 31.08], [-4.29, 0.71, 31.29], [-1.41, -0.76, 28.98], [-5.01, -4.45, 29.04], [-5.01, -4.45, 26.82], [-2.85, -3.71, 26.82], [-1.4, -0.85, 24.61], [-5.0, -4.46, 24.63], [-5.04, -4.35, 22.46], [-1.41, -0.79, 22.42], [-1.51, -0.97, 20.23], [-5.03, -4.49, 20.26], [-7.88, -2.97, 31.08], [-1.41, -0.77, 31.29], [-4.29, 0.71, 28.98], [-7.88, -2.98, 29.04], [-7.88, -2.98, 26.82], [-5.72, -2.24, 26.82], [-4.29, 0.77, 24.6], [-7.89, -2.97, 24.62], [-7.89, -2.92, 22.44], [-4.29, 0.74, 22.42], [-4.2, 0.94, 20.23], [-7.95, -3.01, 20.23], [-3.57, -1.5, 31.08], [-5.72, -2.24, 31.29], [-2.85, -3.71, 28.98], [-3.57, -1.5, 29.04], [-3.57, -1.5, 26.82], [-1.41, -0.76, 26.82], [-2.86, -3.74, 24.61], [-3.57, -1.49, 24.63], [-3.53, -1.59, 22.46], [-2.86, -3.72, 22.31], [-2.96, -4.0, 20.05], [-3.54, -1.46, 20.27], [-6.44, -0.03, 31.08], [-2.85, -3.71, 31.29], [-5.72, -2.24, 28.98], [-6.44, -0.03, 29.04], [-6.44, -0.03, 26.82], [-4.29, 0.71, 26.82], [-5.73, -2.19, 24.61], [-6.43, -0.04, 24.62], [-6.43, -0.08, 22.43], [-5.71, -2.22, 22.31], [-5.6, -1.94, 20.08], [-6.36, 0.02, 20.22]], "relaxed_positions_A": [[-5.75, -0.0, 7.11], [-4.31, -1.48, 7.95], [-5.75, -1.48, 9.64], [-4.31, -2.95, 10.5], [-5.75, 0.0, 12.2], [-4.31, -1.47, 13.05], [-5.75, -1.47, 14.76], [-4.31, -2.95, 15.58], [-5.74, -2.95, 17.3], [-4.41, -1.52, 17.92], [-5.75, 2.95, 7.11], [-4.31, 1.47, 7.95], [-5.75, 1.47, 9.64], [-4.31, -0.0, 10.5], [-5.75, 2.95, 12.2], [-4.31, 1.47, 13.05], [-5.75, 1.47, 14.77], [-4.31, 0.0, 15.62], [-5.76, -0.01, 17.37], [-4.28, 1.38, 18.1], [-2.87, -0.0, 7.11], [-1.44, -1.48, 7.95], [-2.87, -1.48, 9.64], [-1.44, -2.95, 10.5], [-2.87, 0.0, 12.2], [-1.44, -1.47, 13.05], [-2.87, -1.47, 14.76], [-7.18, 0.02, 15.62], [-2.88, -2.94, 17.29], [-1.45, -1.38, 18.1], [-5.75, -2.95, 7.11], [-4.31, -4.43, 7.95], [-2.87, 1.47, 9.64], [-1.44, -0.0, 10.5], [-5.75, -2.95, 12.2], [-4.31, -4.42, 13.05], [-2.87, 1.47, 14.76], [-1.43, -0.01, 15.62], [-2.87, -0.0, 17.33], [-4.22, -4.38, 17.89], [-2.87, -2.95, 7.11], [-7.18, -1.48, 7.95], [-2.87, -4.42, 9.64], [-7.18, -2.95, 10.5], [-2.87, -2.95, 12.2], [-7.18, -1.47, 13.05], [-2.87, -4.42, 14.76], [-7.19, -2.96, 15.62], [-8.6, -2.93, 17.36], [-7.19, -1.47, 17.95], [-4.98, -4.43, 31.21], [-4.26, 0.73, 31.42], [-1.39, -0.74, 29.1], [-4.98, -4.43, 29.17], [-4.98, -4.43, 26.95], [-2.83, -3.69, 26.95], [-1.42, -0.85, 24.73], [-4.99, -4.42, 24.75], [-4.97, -4.55, 22.55], [-1.39, -0.76, 22.52], [-1.47, -0.98, 20.3], [-5.01, -4.37, 20.37], [-7.85, -2.95, 31.21], [-1.39, -0.74, 31.42], [-4.26, 0.73, 29.1], [-7.86, -2.95, 29.17], [-7.86, -2.95, 26.95], [-5.7, -2.22, 26.95], [-4.23, 0.83, 24.73], [-7.85, -2.95, 24.74], [-7.84, -3.02, 22.54], [-4.27, 0.75, 22.52], [-4.2, 0.98, 20.3], [-7.92, -2.94, 20.32], [-3.54, -1.48, 31.21], [-5.7, -2.22, 31.42], [-2.83, -3.69, 29.1], [-3.55, -1.48, 29.17], [-3.55, -1.48, 26.95], [-1.39, -0.74, 26.95], [-2.86, -3.79, 24.69], [-3.54, -1.49, 24.75], [-3.56, -1.35, 22.55], [-2.83, -3.72, 22.51], [-2.93, -3.9, 20.42], [-3.52, -1.54, 20.36], [-6.42, -0.0, 31.21], [-2.83, -3.69, 31.42], [-5.7, -2.22, 29.1], [-6.42, -0.01, 29.17], [-6.42, -0.01, 26.95], [-4.26, 0.73, 26.95], [-5.67, -2.12, 24.69], [-6.42, -0.01, 24.74], [-6.44, 0.07, 22.53], [-5.7, -2.18, 22.51], [-5.58, -2.01, 20.42], [-6.35, -0.01, 20.32]], "largest_force_eV_per_A": 0.06}, "run_times": ["structure search with the learned potential PET-MAD and D3 (98 atoms): 141 s on 16 vCPUs (AMD EPYC).", "r²SCAN+rVV10 relaxation of a slab in our DFT code, 3 runs (48 to 98 atoms): 43 to 950 s each on 16 vCPUs (AMD EPYC).", "r²SCAN+rVV10 single point of a slab in our DFT code, 3 runs (48 to 98 atoms): 24 to 198 s each on 16 vCPUs (AMD EPYC)."]}